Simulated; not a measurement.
{"formula": "Na3AcO3", "space_group": "Pm-3m", "property": "Bader charges", "method": {"name": "r²SCAN, with Bader's analysis of the density", "program": "our DFT code", "known_error": "In our tests on over 100 crystals, our DFT code's and VASP's mean charges of an element differed by 0.01 e in the median, and by about 0.3 e at most, in perchlorates, where our DFT code's match a calculation with all the electrons."}, "notes": ["A Bader charge is not an oxidation state: in a salt it's usually smaller, and in an alloy it also counts how the atoms share the space.", "Our own script averages the atoms' charges, and gives any maximum of the density on a bond between two like atoms of a non-metal or metalloid to those atoms.", "The values leave out spin–orbit coupling.", "The remaining notes are on the crystal's structure and ground state.", "With spin–orbit coupling a gap in r²SCAN is usually too narrow, so it needn't be nearer the real one than the gap without."], "values": {"mean_charges_e": {"Na": 0.84, "Ac": 2.16, "O": -1.56}, "mean_basin_volumes_Å3": {"Na": 11.2, "Ac": 22.2, "O": 22.4}}, "structure": {"cell": {"a": 4.994}, "sites": [["Na", "3c", 0, 0.5, 0.5], ["Ac", "1a", 0, 0, 0], ["O", "3d", 0.5, 0, 0]], "relaxed_in": "r²SCAN", "starting_structure": "a calculated one from the Alexandria database"}, "ground_state": {"method": "r²SCAN", "program": "our DFT code", "energy_above_hull_meV_per_atom": 41, "magnetic_order": "none"}, "notes_on_the_results": {"notes": ["The remaining notes are on the crystal's structure and ground state.", "At its size, the gap in r²SCAN is typically 20 to 40% too narrow, by our tests, and can be under half the real one."]}, "run_times": {"this_property": ["Our DFT code, r²SCAN single point with Bader charges (7 atoms, 500 k-points): 10 s on 4 vCPUs (Intel Xeon)."]}}